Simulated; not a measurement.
{"property": "how strain changes a hop's barrier", "host": "quartz-type GeO2", "formula": "GeO2", "defect": "Cl on a site of O paired with a vacancy of O", "symbol": "Cl_O–v_O", "method": "Plane-wave PAW DFT, in a supercell of 126 sites with one k-point away from Γ, Gaussian smearing of 0.01 eV and no symmetry, at 0 K and without vibrations, dispersion or spin–orbit coupling. The starts are the lowest form and the highest saddle of the lowest path for long-range travel that a search with elastic bands had found in r²SCAN, without strain and with an older build. That path keeps the vacancy within 4.9 Å of the guest. r²SCAN relaxed the atoms to 0.005 eV/Å without strain, and to 0.01 at each strain of the series. The saddle, to twice those forces, came from a minimum-mode search that tested its curvature and order once but not its ends, and was mostly followed by relaxations across that mode and our own Newton steps along it. HSE06 and PBEsol each moved the atoms again, without strain. Each method has its own lattice and elastic constants, and its cutoff's middle is 570 eV in r²SCAN, 510 eV in HSE06 and 510 eV in PBEsol. Each relaxed cell was searched for lower electronic states. A strained one starts from the unstrained structure and magnetic order, so another form may come lower under strain. Dipoles come from the stress less the perfect supercell's, averaged over the defect's own symmetry. Charged formation energies have Kumagai and Oba's correction, with r²SCAN's static permittivity and its slope in the strain. Their dipoles take the band edge's own slope, in place of the program's estimated offset. A barrier is a plain difference of energies.", "known_error": "This kind missed its check against measurements. The main methods missed five measured migration volumes, all small, by 93% of their mean size on average. Only one was in a host with a gap, germanium, where r²SCAN has the right sign but over twice the size. No saddle's anisotropy was checked. A migration volume can depend on the supercell's size, mostly in oxides and Ge. In r²SCAN a larger supercell changed 13 of 77 migration volumes by over 10% and 0.5 Å³, with a median of 19% among those. Ten of them were among the 32 in oxides, and two among the five in Ge.", "definitions": "Strain and stress are positive in tension. The conventional cell's a lies along x and its b in the plane of x and y, and tensors are listed as xx, yy, zz, yz, xz and xy. The elastic dipole is minus the formation energy's slope in the strain, with the atoms' chemical potentials fixed. The relaxation volume is that energy's slope in the pressure, where 1 Å³ is 6.24 meV/GPa. It's the crystal's change of volume at a fixed number of sites. An atom's listed neighbours are only its nearest, and may leave out bonds that are over about a tenth longer. So these volumes and the series leave out the new site that a vacancy's atom may take elsewhere, which its formation volume and enthalpy would include. A charged defect's values depend on where its electrons go, and have the Fermi level tied to the valence band's top unless they name the conduction band. Where a strain splits either edge, dipoles and slopes take its mean. The barrier is the saddle's energy over the lowest form's, which needn't lie beside it, and leaves out the defect's formation. The migration dipole is the saddle's less the mean over the lowest form's orientations, and a positive migration volume means that pressure raises the barrier. Under biaxial strain the crystal is a film on the named plane with a free face, and under uniaxial stress a bar along the named direction with free sides, both by linear elasticity. Slopes are for the printed orientation under each equivalent plane or direction. The series takes at each sign the one that lowers the energy most, as if the defect could turn, and does so for the form and the saddle separately, so it gives the easiest copy of this hop, which needn't be enough for long-range travel. The barrier's slopes hold only while a strain splits the lowest form's orientations by less than kT.", "notes": ["The search for this path had a higher r²SCAN barrier in a larger supercell, so the barrier here, and any rate from it, probably depends on the cell's size.", "The guest and the vacancy have formal charges of one sign, so the pair may not stay together.", "Another saddle on the path lay within 0.15 eV of this one, and could become the highest under strain.", "Another form lay within 0.15 eV of the lowest, and could fall below it under strain.", "Another path's top lay within 0.15 eV of this saddle, and could come lower under strain.", "This charge needn't be the stable one at a given Fermi level.", "Without strain, one such path runs only along one line, or any equivalent one, and the search found none as low that spreads further.", "In r²SCAN even the far atoms around the saddle moved by a mean 0.16 Å, so its dipole probably depends on the supercell."], "host_crystal": {"space_group": "P3_121", "a_b_c_Å": {"r²SCAN": [4.987, 4.987, 5.675], "HSE06": [5.066, 5.066, 5.698], "PBEsol": [4.989, 4.989, 5.691]}, "volume_per_atom_Å3": {"r²SCAN": 13.58, "HSE06": 14.07, "PBEsol": 13.63}, "bulk_modulus_GPa": {"r²SCAN": 40, "HSE06": 37, "PBEsol": 36}, "elastic_constants_in_r²SCAN_GPa": {"C11": 62, "C12": 24, "C13": 25, "C33": 111, "C44": 34, "C66": 19}, "band_gap_eV": {"r²SCAN": 4.22, "HSE06": 5.51, "PBEsol": 3.38}, "gap_under_pressure_meV_per_GPa": {"r²SCAN": 41.7, "HSE06": 56.0, "PBEsol": 31.1}}, "lowest_form": {"charge": 3, "net_spin_μB": 0, "structure_in_r²SCAN": {"point_group_within_0.1_Å": "1", "in_words": "One Cl has 1 Ge at 2.12 Å, and lies 0.39 Å from a site of O, which in the perfect crystal has 2 neighbours at a mean 1.75 Å. One Ge lies between the sites, with 3 O at 1.71 to 1.72 Å and 1 O at 1.97 Å. One Ge lies between the sites, with 3 O at 1.72 to 1.74 Å and 1 O at 1.94 Å. A site of Ge, which in the perfect crystal has 4 neighbours at a mean 1.75 Å, is empty, with 1 O at 1.74 Å, 1 Cl at 1.80 Å and 2 O at 1.99 to 2.14 Å from its middle. A site of Ge, which in the perfect crystal has 4 neighbours at a mean 1.75 Å, is empty, with 1 O at 1.70 Å and 2 O at 1.93 to 2.06 Å from its middle. A site of Ge, which in the perfect crystal has 4 neighbours at a mean 1.75 Å, is empty, with 1 O at 1.73 Å and 2 O at 1.92 to 1.96 Å from its middle. In all, the count of empty sites is 4, and that of guests and atoms off their own sites 4. The host's other largest moves are O by 0.69 Å, O by 0.49 Å, O by 0.49 Å and O by 0.38 Å.", "nearest_atoms_Å": ["Ge 0.12 -2.00 -1.19", "Ge -1.54 2.39 -4.24", "Ge 1.08 -0.02 1.41", "Cl 0.53 1.94 -1.04", "O -2.00 3.30 -2.88", "O 0.38 -1.32 -2.77", "O 0.14 2.06 -4.19", "O 2.72 0.44 1.27", "O -2.37 0.95 -4.72", "O -1.49 -2.48 -0.79", "O 0.80 -1.05 0.06", "O 0.18 1.34 1.95", "O 0.99 -3.58 -1.90", "O 0.55 -1.31 2.80", "Ge 1.88 3.51 -1.47"]}, "Bader_charges_and_volumes_in_r²SCAN": "Cl -0.52 e and 29.8 Å³; Ge +2.54 e and 7.9 Å³; Ge +2.53 e and 8.0 Å³; the perfect host's Ge +2.56 e and 7.6 Å³; the perfect host's O -1.28 e and 16.6 Å³", "elastic_dipole_eV": {"r²SCAN": [4.0, -8.5, 5.9, 0.9, 0.1, 2.9], "HSE06": [3.2, -10.1, 3.7, 0.2, 0.7, 3.4], "PBEsol": [4.1, -6.7, 5.8, 1.0, 0.1, 2.6]}, "relaxation_volume_Å3": {"r²SCAN": -3.5, "HSE06": -8.9, "PBEsol": -0.7}, "relaxation_volume_with_the_Fermi_level_at_the_conduction_band_Å3": {"r²SCAN": 16.5, "HSE06": 18.1, "PBEsol": 14.3}}, "saddle": {"charge": 3, "net_spin_μB": 0, "structure_in_r²SCAN": {"point_group_within_0.1_Å": "1", "in_words": "One Cl has 1 Ge at 2.10 Å, and lies 0.51 Å from a site of O, which in the perfect crystal has 2 neighbours at a mean 1.75 Å. One O lies between the sites, with 1 Ge at 1.82 Å and 1 Ge at 2.03 Å. One Ge lies between the sites, with 3 O at 1.71 to 1.73 Å and 1 O at 1.91 Å. A site of O, which in the perfect crystal has 2 neighbours at a mean 1.75 Å, is empty, with 1 Ge at 1.89 Å from its middle. A site of O, which in the perfect crystal has 2 neighbours at a mean 1.75 Å, is empty, with 1 Ge at 1.55 Å and 1 Ge at 2.08 Å from its middle. A site of Ge, which in the perfect crystal has 4 neighbours at a mean 1.75 Å, is empty, with 3 O at 1.76 to 1.97 Å from its middle. In all, the count of empty sites is 4, and that of guests and atoms off their own sites 4. The host's other largest moves are Ge by 0.66 Å, O by 0.62 Å, O by 0.55 Å and O by 0.54 Å.", "nearest_atoms_Å": ["O -0.43 1.29 -1.78", "Ge 1.04 2.46 2.68", "Cl -0.39 -1.72 -1.21", "Ge 0.12 -3.74 0.85", "Ge 0.80 -0.05 -1.68", "O 1.98 2.64 1.26", "O -0.18 3.66 2.61", "O -0.74 -2.45 1.60", "O 1.80 -3.36 0.73", "O 0.29 0.97 3.14", "Ge -2.17 1.55 -0.77", "O 2.39 2.68 4.01", "Ge 0.09 2.35 -4.09", "O -2.75 2.04 0.87"]}, "Bader_charges_and_volumes_in_r²SCAN": "Cl -0.53 e and 26.1 Å³; O -1.23 e and 17.6 Å³; Ge +2.53 e and 8.2 Å³", "elastic_dipole_eV": {"r²SCAN": [-11.2, 0.4, -4.5, -2.1, 11.1, 4.9], "HSE06": [-13.1, -0.6, -7.1, -2.3, 12.2, 5.6], "PBEsol": [-9.8, -0.1, -3.8, -1.6, 10.3, 4.6]}, "relaxation_volume_Å3": {"r²SCAN": -21.0, "HSE06": -29.7, "PBEsol": -21.1}, "relaxation_volume_with_the_Fermi_level_at_the_conduction_band_Å3": {"r²SCAN": -1.0, "HSE06": -2.8, "PBEsol": -6.1}}, "hop": {"largest_moves_between_its_ends": "Ge by (-1.4, 0.3, 0.2) Å, O by (0.5, 0.0, -1.4) Å and Ge by (0.1, -0.9, 1.0) Å", "barrier_eV": {"r²SCAN": 2.32, "HSE06": 2.53, "PBEsol": 2.18}, "migration_dipole_eV": {"r²SCAN": [-8.8, 2.8, -10.3, -2.1, 11.1, 4.9], "HSE06": [-9.4, 3.0, -10.6, -2.3, 12.2, 5.6], "PBEsol": [-8.3, 1.4, -9.4, -1.6, 10.3, 4.6]}, "migration_volume_Å3": {"r²SCAN": -16.9, "HSE06": -20.0, "PBEsol": -19.8}, "slopes_of_the_barrier": {"meV_per_%_of_biaxial_strain": {"(0 0 1)": {"r²SCAN": 13, "HSE06": 17, "PBEsol": 27}}, "meV_per_%_of_strain_under_uniaxial_stress": {"[1 0 0]": {"r²SCAN": 81, "HSE06": 86, "PBEsol": 73}, "[1 1 0]": {"r²SCAN": -91, "HSE06": -105, "PBEsol": -77}, "[0 1 0]": {"r²SCAN": 23, "HSE06": 37, "PBEsol": 30}}}, "classical_rates_with_an_assumed_prefactor_of_1e13_per_s": {"at_400_°C": {"log10_of_hops_per_s": {"r²SCAN": -4.4, "HSE06": -5.9, "PBEsol": -3.3}, "factor_at_1_GPa_of_pressure": {"r²SCAN": 6.1, "HSE06": 8.6, "PBEsol": 8.4}, "range_of_the_methods_in_decades": 2.6}}}, "agreement_of_the_methods": "Each of the defect's volumes and slopes has 3 methods. Of the 9 that aren't close to zero, they agree on every sign, and their range is a median 29% of the largest size.", "series_in_r²SCAN": {"hydrostatic_pressure": {"volume_change_%": [-1.5, 0.0, 1.5], "pressure_GPa": [0.62, 0.0, -0.58], "lowest_form": {"mean_distance_from_Cl_to_its_1_nearest_Ge_Å": [2.119, 2.119, 2.12]}, "saddle": {"mean_distance_from_Cl_to_its_1_nearest_Ge_Å": [2.095, 2.097, 2.099], "mean_distance_from_an_empty_site_of_O_to_its_neighbours_less_any_that_has_left_its_site_Å": [1.841, 1.851, 1.861]}, "barrier_eV": [2.26, 2.321, 2.386]}, "biaxial_strain_on_(0 0 1)": {"strain_%": [-2.0, -1.0, 0.0, 1.0, 2.0], "stress_GPa": [-1.6, -0.77, 0.0, 0.72, 1.4], "volume_change_per_unit_strain": 1.54, "lowest_form": {"mean_distance_from_Cl_to_its_1_nearest_Ge_Å": [2.121, 2.12, 2.119, 2.119, 2.118]}, "saddle": {"mean_distance_from_Cl_to_its_1_nearest_Ge_Å": [2.094, 2.095, 2.097, 2.098, 2.1], "mean_distance_from_an_empty_site_of_O_to_its_neighbours_less_any_that_has_left_its_site_Å": [1.841, 1.845, 1.851, 1.857, 1.864]}, "barrier_eV": [2.3, 2.31, 2.321, 2.335, 2.352]}, "uniaxial_stress_along_[1 0 0]_unless_another_is_named": {"strain_%": [-1.0, 0.0, 1.0], "stress_GPa": [-0.51, 0.0, 0.51], "volume_change_per_unit_strain": 0.52, "lowest_form": {"direction": ["[0 1 0]", null, "[1 0 0]"], "mean_distance_from_Cl_to_its_1_nearest_Ge_Å": [2.119, 2.119, 2.12]}, "saddle": {"direction": ["[1 0 0]", null, "[1 1 0]"], "mean_distance_from_Cl_to_its_1_nearest_Ge_Å": [2.095, 2.097, 2.096], "mean_distance_from_an_empty_site_of_O_to_its_neighbours_less_any_that_has_left_its_site_Å": [1.848, 1.851, 1.855]}, "barrier_eV": [2.314, 2.321, 2.314]}}, "run_times": ["r²SCAN relaxation and search for lower states of the perfect supercell, in the DFT code (126 atoms): 163 s on 8 vCPUs (AMD EPYC).", "r²SCAN relaxation and search for lower states, in the DFT code (125 atoms): 178 s on 8 vCPUs (AMD EPYC 9755).", "r²SCAN relaxations and searches for lower states under strain of the perfect supercell, in the DFT code, 5 runs (126 atoms): 282 to 510 s each on 8 vCPUs (AMD EPYC).", "r²SCAN relaxations and searches for lower states under strain, in the DFT code (125 atoms): 1,174 s on 8 vCPUs (AMD EPYC 9755).", "r²SCAN saddle search and search for lower states, in the DFT code (125 atoms): 1,231 s on 8 vCPUs (AMD EPYC 9755).", "r²SCAN saddle searches and searches for lower states under strain, in the DFT code (125 atoms): 1,208 s on 8 vCPUs (AMD EPYC 9755).", "HSE06 relaxation and search for lower states of the perfect supercell, in the DFT code (126 atoms): 28 s on one H200.", "HSE06 relaxation and search for lower states, in the DFT code (125 atoms): 29 s on one H100.", "HSE06 saddle search and search for lower states, in the DFT code (125 atoms): 37 s on one H100.", "PBEsol relaxation and search for lower states of the perfect supercell, in the DFT code (126 atoms): 83 s on 8 vCPUs (AMD EPYC).", "PBEsol relaxation and search for lower states, in the DFT code (125 atoms): 108 s on 8 vCPUs (AMD EPYC 9755).", "PBEsol saddle search and search for lower states, in the DFT code (125 atoms): 124 s on 8 vCPUs (AMD EPYC 9755)."]}